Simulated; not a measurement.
{"formula": "ScMg2Ag3", "space_group": "P4/mmm", "property": "Bader charges", "method": {"name": "r²SCAN, with Bader's analysis of the density", "program": "our DFT code", "known_error": "In our tests on over 100 crystals, our DFT code's and VASP's mean charges of an element differed by 0.01 e in the median, and by about 0.3 e at most, in perchlorates, where our DFT code's match a calculation with all the electrons."}, "notes": ["A Bader charge is not an oxidation state: in a salt it's usually smaller, and in an alloy it also counts how the atoms share the space.", "Our own script averages the atoms' charges, and gives any maximum of the density on a bond between two like atoms of a non-metal or metalloid to those atoms.", "Electrons between the atoms, as in an electride, count as an atom's unless the density has a maximum there."], "values": {"mean_charges_e": {"Sc": 1.55, "Mg": 1.54, "Ag": -1.54}, "mean_basin_volumes_Å3": {"Sc": 11.9, "Mg": 6.4, "Ag": 29.2}}, "structure": {"cell": {"a": 3.323, "c": 10.162}, "sites": [["Sc", "1a", 0, 0, 0], ["Mg", "2g", 0, 0, 0.3362], ["Ag", "1d", 0.5, 0.5, 0.5], ["Ag", "2h", 0.5, 0.5, 0.1745]], "relaxed_in": "r²SCAN", "starting_structure": "a calculated one from the Alexandria database"}, "ground_state": {"method": "r²SCAN", "program": "our DFT code", "energy_above_hull_meV_per_atom": 19, "magnetic_order": "none"}, "run_times": {"this_property": ["Our DFT code, r²SCAN single point with Bader charges (6 atoms, 768 k-points): 14 s on 4 vCPUs (AMD EPYC)."]}}